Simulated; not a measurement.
{"formula": "Ti4N3", "space_group": "I4/mmm", "property": "electric field gradients and quadrupole couplings", "method": {"name": "r²SCAN", "program": "dft", "known_error": "In our tests on 74 crystals, 83 quadrupole couplings of various elements lay typically 10% from the measured ones, and within 25% four times in five, though small ones can be far off."}, "notes": ["The gradients are for atoms at rest. Vzz is the tensor's principal value of largest size. A coupling is the size of eQVzz/h, for the isotope's tabulated quadrupole moment Q (Stone, IAEA, INDC(NDS)-0833, 2021). A site's number counts its element's sites in the structure's order."], "caution": "Some of these results are doubtful; see the notes after them.", "values": {"sites": {"Ti1": {"Vzz_1e21_V_per_m2": 4.62, "asymmetry": 0.19, "isotope": "49Ti", "quadrupole_coupling_size_MHz": 27.6, "highest_NQR_line_MHz": 5.9}, "Ti2": {"Vzz_1e21_V_per_m2": -0.46, "asymmetry": 0.0, "isotope": "49Ti", "quadrupole_coupling_size_MHz": 2.73, "highest_NQR_line_MHz": 0.585}, "N1": {"Vzz_1e21_V_per_m2": -0.46, "asymmetry": 0.0, "Vzz_axis": "along c (towards a neighbouring Ti)", "isotope": "14N", "quadrupole_coupling_size_MHz": 0.23, "highest_NQR_line_MHz": 0.172}, "N2": {"Vzz_1e21_V_per_m2": -0.05, "asymmetry": 0.0, "Vzz_axis": "along c (towards a neighbouring Ti)", "isotope": "14N", "quadrupole_coupling_size_MHz": 0.025, "highest_NQR_line_MHz": 0.018}}}, "structure": {"cell": {"a": 4.207, "c": 8.501}, "sites": [["Ti", "4c", 0, 0.5, 0], ["Ti", "4e", 0, 0, 0.2351], ["N", "2a", 0, 0, 0], ["N", "4d", 0, 0.5, 0.25]], "relaxed_in": "r²SCAN", "starting_structure": "a calculated one from the Alexandria database"}, "ground_state": {"method": "r²SCAN", "program": "dft", "energy_above_hull_meV_per_atom": 42, "magnetic_order": "none"}, "notes_on_the_results": {"notes": ["At N2, a coarser mesh of k-points changes the gradient by 12%.", "By Löwdin's projections, N1's p orbital along the axis of Vzz holds 1.41 electrons, and the two across it 1.43 each on average; N2's p orbital along the axis of Vzz holds 1.44 electrons, and the two across it 1.43 each on average. These counts move charge from anions to cations, so they compare only between sites with like neighbours, and to about 0.03 electron. In our tests an imbalance of under 0.2 electron followed the gradient poorly.", "At Ti1 and Ti2, a coarser mesh of k-points may change the gradient by up to a quarter, or by 0.04 × 10²¹ V/m² where it is small.", "The remaining notes are on the crystal's structure and ground state.", "Another structure of this formula, one from Alexandria in space group Cmmm, lies 28 meV per atom below the crystal."]}, "run_times": {"this_property": ["r²SCAN single point with electric field gradients (7 atoms, 5,488 k-points): 8 s on 16 vCPUs (AMD EPYC).", "r²SCAN single point with electric field gradients (7 atoms, 15×15×15 k-mesh): 18 s on 4 vCPUs (AMD EPYC).", "r²SCAN single point (7 atoms, 1,152 k-points): 10 s on 4 vCPUs (AMD EPYC).", "Together these used 4.0 vCPU-minutes."]}}